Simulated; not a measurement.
{"formula": "AsI3", "space_group": "R-3", "property": "lattice thermal conductivity", "of": {"temperature_K": 600}, "method": {"name": "the phonons' Boltzmann equation with three-phonon, four-phonon and isotope scattering, and wave-like tunnelling between branches, on forces from r²SCAN+rVV10", "program": "The DFT code, phono3py 4.13 and FourPhonon 1.3, with our own scripts for the force constants", "known_error": "In our tests near 300 K, some in PBEsol, crystals that were too anharmonic for this method or had imaginary modes came out at 0.3 to 4 times the measured value."}, "notes": ["Wavevectors q are in the reciprocal axes of the conventional cell.", "The values leave out spin–orbit coupling.", "The remaining notes are on the crystal's structure and ground state.", "In a crystal of molecules, the gap in r²SCAN+rVV10 was typically 35 to 45% narrower than by G₀W₀ in our tests.", "With spin–orbit coupling a gap in r²SCAN+rVV10 is usually too narrow, so it needn't be nearer the real one than the gap without."], "caution": "Some of these results are doubtful; see the notes after them.", "values": {"conductivity_W_per_m_K": null}, "structure": {"cell": {"a": 7.156, "c": 20.42}, "sites": [["As", "6c", 0, 0, 0.1825], ["I", "18f", 0.0055, 0.325, 0.7495]], "relaxed_in": "r²SCAN+rVV10", "starting_structure": "a measured one from the Crystallography Open Database"}, "ground_state": {"method": "r²SCAN+rVV10", "program": "dft", "energy_above_hull_meV_per_atom": 0, "magnetic_order": "none"}, "notes_on_the_results": {"notes": ["The conductivity isn't settled, since in displacements as large as thermal motion's at 600 K the cubic forces are 30.3% of the harmonic ones, and we trust force constants of the lattice at rest only up to 30%. The fitted force constants give no imaginary phonon.", "Its phonons' widths are on average 9.1% of their frequencies, where we trust this perturbation theory only up to 8%. Without four-phonon scattering, whose calculated rates are unsure once they are so high, the mean width would be 5.4%. Much of the heat would pass by tunnelling between modes, which this method overestimates in a crystal of weakly bound layers, chains or molecules. The solution itself came to 0.35 W/(m K), as a mean over directions. That and the figures below may be far off, and count as no values. In our tests, crystals that were too anharmonic mostly came out at 0.4 to 0.9 times their measured conductivities, but CuI at 4 times. The force constants were fitted to the forces in 170 randomly displaced supercells, with Born charges found by perturbation theory with r²SCAN.", "By direction, the solution came to 0.42 W/(m K) in the plane of a and b, and 0.20 along c. The lowest isn't settled, since much of it is tunnelling between modes, which this method overestimates across weakly bound layers or chains. The middle principal value, 0.42, may be too high, since 38% of it is tunnelling between modes, which this method overestimates across weakly bound chains or molecules.", "The heat capacity is 1.09 MJ/(m³ K). In displacements as large as classical thermal motion's, the cubic forces are 30% of the harmonic ones. The strongest bonds set that figure, which says little of a loosely held atom. Over all the modes, most of which carry little heat, the phonons' widths are on average 9.1% of their frequencies, and would be 5.4% without four-phonon scattering. Four-phonon collisions make 26% of the scattering of those that carry the heat.", "Half of the heat is carried by phonons below 24 cm⁻¹, and nine tenths below 159, in a spectrum that reaches 214 and whose widest gap runs from 107 to 133. Half is carried by free paths of over 3.8 nm, in modes that hold 2.0% of the heat capacity. Half is carried by phonons that are faster than 1.2 km/s, and half by those that live longer than 3.3 ps. These medians follow whichever modes still carry the heat, so more scattering can raise them.", "By frequency, in steps of 20 cm⁻¹ from zero, the shares of the heat are 41, 34, 7, 5, 1, 0, 0, 1, 4 and 5%, with 1% above 200. By branch, counted from the lowest at each wavevector, the first 6 carry 25, 28, 22, 2, 1 and 2%, and the other 18 together 20%.", "These are the 8 modes with the largest shares of the heat on this mesh of 1,089 wavevectors, each with its number of equivalent wavevectors, its frequency, speed and lifetime, and their joint share: branch 3 at q = (1/11, 0, 0), ×6, 12 cm⁻¹, 2.4 km/s, 13 ps, 4.2%; branch 2 at q = (1/11, 0, 0), ×6, 8 cm⁻¹, 1.6 km/s, 22 ps, 3.4%; branch 1 at q = (1/11, 0, 0), ×6, 5 cm⁻¹, 1.1 km/s, 37 ps, 2.8%; branch 1 at q = (0, 1/11, 1/3), ×6, 9 cm⁻¹, 1.4 km/s, 18 ps, 1.9%; branch 1 at q = (1/11, 0, 1/3), ×6, 10 cm⁻¹, 1.4 km/s, 16 ps, 1.8%; branch 2 at q = (0, 1/11, 1/3), ×6, 10 cm⁻¹, 1.4 km/s, 14 ps, 1.5%; branch 3 at q = (1/11, 0, 1/3), ×6, 15 cm⁻¹, 2.1 km/s, 5.8 ps, 1.5%; branch 2 at q = (1/11, 0, 1/3), ×6, 10 cm⁻¹, 1.5 km/s, 11 ps, 1.4%. The modes nearest Γ also stand for the longer waves that the mesh misses, so their shares, and those of the lowest frequencies, depend on the mesh. The four-phonon rates are sampled at random, so the lifetime and share of a mode that is scattered mostly that way can be far off.", "It would be 29% higher without four-phonon scattering, the same with one isotope of each element, and the same by relaxation times, which treat every collision as resisting the flow. Tunnelling between modes gives 37% of it, or 0.13 W/(m K), which is left out of the shares of the heat above. Our own correction for the longest sound waves, which phono3py's mesh samples poorly, gives 6% of the conductivity. In grains of 100 nm, whose walls scatter every phonon, it is 0.33 W/(m K), or 94% as much. That includes 0.13 W/(m K) of tunnelling, which was calculated again with the walls' scattering added to the modes' widths. Of the heat in those grains, tunnelling aside, half is carried below 25 cm⁻¹ and nine tenths below 162, and the lowest three branches carry 72%. Tunnelling isn't calculated again for the mean values without four-phonon scattering and with one isotope of each element, but is held at 0.13 W/(m K).", "By the fitted force constants, the lowest optical mode at Γ is 42 cm⁻¹, with 99% of its kinetic energy on I; and the lowest mode of the waves that double the cell, at q = (0, 0, 3/2), is 20 cm⁻¹, moving the atoms mostly perpendicular to c, with 79% of its kinetic energy on I and 21% on As. Under 40 cm⁻¹ the fit can be off by tens of cm⁻¹, and can hide a weak instability. A mode can be low because its atoms are heavy, so these shares needn't show which atom is held most loosely.", "At 600 K its phonons are strongly damped. Heat then also shifts their frequencies, which is left out, and can change the value by a third or more.", "A separate calculation of its harmonic spectrum, by frozen waves, found no imaginary mode at its own wavevectors.", "The remaining notes are on the crystal's structure and ground state.", "Its volume ends 6% smaller than in the measured structure from which it began. The calculation leaves out thermal and zero-point expansion."]}, "run_times": {"this_property": ["Drawing of randomly displaced supercells: 1 s on 4 vCPUs (AMD EPYC).", "r²SCAN+rVV10 single point, 4 runs: from 17 s (24 atoms, 4 k-points) to 41 s (40 atoms, 2 k-points) on 4 vCPUs (Intel Xeon), summing to 99 s.", "r²SCAN+rVV10 single point, 170 runs: from 8 s (32 atoms, 9 k-points) to 43 s (40 atoms, 2×2×2 k-mesh) on 16 vCPUs, summing to 52 min.", "r²SCAN DFPT permittivity and Born charges with their ground state (8 atoms, 4×4×4 k-mesh, further k-points of its own for the field's response): 13 s on 16 vCPUs (AMD EPYC).", "phono3py and FourPhonon, phonon Boltzmann transport with three-phonon scattering and randomly sampled four-phonon processes, after a fit of force constants to given forces (8 atoms, 1,089 three-phonon q-points): 3.3 min on 16 vCPUs (Intel Xeon).", "Together these used 15 vCPU-hours."]}}